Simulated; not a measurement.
{"material": "TiSi on CdSe(0001)", "family": "semiconductors under one contact", "design": {"semiconductor": "CdSe", "face": "(0001)", "contact": "TiSi"}, "name": "TiSi on CdSe(0001)", "semiconductor": "CdSe", "semiconductor_face": "(0001)", "contact": "TiSi", "contact_structure": "FeB type", "contact_space_group": "Pnma", "spin": "none, so any magnetic order is left out", "terminating_element": null, "segregated_element": null, "method": "Periodic cells of alternating semiconductor and contact, each with two interfaces and its own orientation of the contact, which takes the strain. The learned potential PET-MAD chose each cell's endings and arrangement. Our DFT code then relaxed all but the semiconductor's middle in r²SCAN (PAW, 480 eV). A barrier joins r²SCAN's Fermi level to the bulk's HSE06 band edges through the electrostatic potential in that middle, with spin–orbit coupling in the valence edge. It is the named face's, and the interface energy is the mean of that face's and the opposite one's. The interface energy is against the bulk semiconductor and the strained contact, whose strain energy is the learned potential's, at the chemical potentials given, which are in the middle of any range that is left free, and against the pure element for any added atoms. That with no reservoir has each cell at the potentials that favour it least, of those that the two crystals allow. A relaxation has settled once its forces are under 0.12 eV/Å and the next step promises under 0.03 eV, or once they are under 0.35 eV/Å and two steps have gained under 0.03 eV.", "check_against_measurements": {"summary": "The calculated electron barriers were compared with 84 published values, for cleanly laid metals and a few silicides on 16 semiconductors, and their difference between two semiconductors under one contact was 0.42 eV off (root mean square), or 0.38 eV without two partly finished cases. Diamond, SiC, GaN and ZnO were then set aside, as their barriers had been 0.6 to 1.2 eV off in separate checks of changing the contact, and on the other eleven it was 0.30 eV off, against 0.58 eV for predicting none, with barriers that were 0.16 eV too low on average, and nearly 0.4 eV on ZnS, ZnTe and CdTe. The difference between two contacts on one III–V crystal was worse than predicting none, and so was that between two nitrides or other such compounds on Si or Ge. On Ge, counting a later comparison, six of the seven contacts that were calculated under 0.35 eV measure 0.49 to 0.60. The ordered alloys, InAs, GaSb, AlSb, AlP, BP, BAs, BeTe, CdSe, the polar faces of CdS, compound contacts on any of these but Si and Ge, hole barriers, interface energies and the effect of changing the face are unchecked.", "properties": {"electron barrier": {"bar": "missed, with an error in a change of 0.42 eV, against a bar of 0.40 and 1.50 for predicting no change, once two partly finished cases are counted", "least_change_taken_as_resolved": "0.45 eV"}}, "failed": {"a barrier's change between two contacts on one III–V crystal": "an error in a change of 0.22 eV, against a bar of 0.40 and 0.17 for predicting no change", "a barrier's change between two nitrides or other such compounds on Si or Ge": "an error in a change of 0.36 eV, against a bar of 0.40 and 0.26 for predicting no change"}}, "notes": ["on this polar face the barrier is rough, as the potential's slope in the semiconductor's middle is followed in a straight line to the face", "every interface is clean and at 0 K; the search lets the outer 3 to 4 Å of each crystal mix, which for a reactive metal can take up most or all of the contact, as that may be only 11 Å thick", "the search is short and can miss the lowest arrangement, and the barriers have no image lowering or band bending", "the k-mesh is shifted to leave out the zone's centre, so states at a band's very edge aren't sampled; a negative barrier means that the Fermi level lies in the band, and its size is rough", "VASP supplied the band edges' small steps from the k-mesh to the true extrema, and the spin–orbit shift", "the search could add or remove outer atoms, so the element that meets the contact needn't be the one that usually ends this face"], "caution": "Some of these results are doubtful; see the notes after them.", "electron_barrier_eV": -0.33, "hole_barrier_eV": 1.75, "hse06_band_gap_eV": 1.41, "interface_energy_J_per_m2": 0.35, "interface_energy_with_no_reservoir_J_per_m2": 1.32, "values_are": "means over the cells", "cells_without_a_result": 0, "barrier_standard_error_eV": 0.14, "barrier_standard_error_is": "from these cells' scatter", "chemical_potentials_against_the_elements_eV": {"Cd": -0.76, "Se": -0.76, "Ti": -0.8, "Si": -0.8}, "cells": [{"contact_face": "(001)", "contact_strains_percent": [3.6, 0.2], "area_angstrom2": 49.1, "formula": "Cd21Se25Si20Ti23", "electron_barrier_eV": -0.19, "hole_barrier_eV": 1.61, "interface_energy_J_per_m2": 0.49, "rough_electron_barrier_at_the_opposite_face_eV": -0.12, "depth_of_the_deepest_atom_whose_bonding_differs_from_the_bulks_angstrom": 3.8, "k_mesh": [4, 4, 1], "largest_force_eV_per_angstrom": 0.075, "relaxation_settled": true, "thickest_mixed_layer_angstrom": 0.0, "contact_atoms": 43, "contact_atoms_over_3.6_angstrom_from_the_semiconductors": 27, "structure_from_the_learned_potential": {"lattice_angstrom": [[0.0, 7.528, 0.0], [-6.519, -3.764, 0.0], [-2.515, 1.847, 40.153]], "species": ["Ti", "Ti", "Si", "Si", "Si", "Si", "Ti", "Ti", "Ti", "Si", "Si", "Ti", "Ti", "Se", "Ti", "Se", "Se", "Cd", "Cd", "Cd", "Se", "Se", "Se", "Cd", "Cd", "Cd", "Se", "Se", "Se", "Cd", "Cd", "Cd", "Se", "Se", "Se", "Cd", "Cd", "Cd", "Se", "Se", "Se", "Cd", "Cd", "Cd", "Se", "Se", "Se", "Cd", "Cd", "Cd", "Se", "Se", "Se", "Cd", "Cd", "Cd", "Se", "Se", "Se", "Se", "Ti", "Si", "Ti", "Si", "Ti", "Ti", "Ti", "Si", "Si", "Si", "Si", "Ti", "Ti", "Ti", "Ti", "Si", "Si", "Si", "Si", "Ti", "Ti", "Ti", "Ti", "Si", "Si", "Si", "Si", "Ti", "Ti"], "cartesian_positions_angstrom": [[-6.305, -0.65, -17.687], [-6.304, 3.135, -17.684], [-1.6, 1.242, -17.62], [-1.582, 5.006, -17.581], [-4.833, -2.52, -16.598], [-4.874, 1.244, -16.57], [-3.058, -0.631, -16.519], [-3.06, 3.116, -16.51], [-0.712, 1.238, -15.25], [-5.417, -0.683, -15.193], [-5.41, 3.174, -15.187], [-0.657, 4.994, -15.134], [-4.093, 1.23, -14.114], [-2.142, -0.586, -14.078], [-3.955, 5.047, -14.064], [-2.151, 3.058, -14.061], [-6.154, 1.316, -12.576], [-5.932, 4.013, -12.199], [-4.738, -0.852, -11.794], [-2.85, 4.42, -11.512], [0.004, 0.014, -9.49], [-4.307, -0.017, -9.298], [-2.127, 3.73, -9.159], [-6.406, -1.354, -8.381], [-2.113, 6.304, -8.389], [-4.42, 2.534, -8.414], [-6.519, -1.255, -5.757], [-2.173, 6.273, -5.757], [-4.346, 2.509, -5.757], [-4.346, 0.0, -4.877], [0.0, 0.0, -4.877], [-2.173, 3.764, -4.877], [-4.346, 0.0, -2.212], [0.0, 0.0, -2.212], [-2.173, 3.764, -2.212], [-6.519, -1.255, -1.332], [-2.173, 6.273, -1.332], [-4.346, 2.509, -1.332], [-6.519, -1.255, 1.332], [-2.173, 6.273, 1.332], [-4.346, 2.509, 1.332], [-4.346, 0.0, 2.212], [0.0, 0.0, 2.212], [-2.173, 3.764, 2.212], [-4.346, 0.0, 4.877], [0.0, 0.0, 4.877], [-2.173, 3.764, 4.877], [-6.519, -1.255, 5.757], [-2.173, 6.273, 5.757], [-4.346, 2.509, 5.757], [-6.496, -1.489, 8.404], [-2.205, 6.288, 8.406], [-4.298, 2.569, 8.516], [-4.45, 0.005, 8.976], [-2.002, 3.75, 9.175], [-0.025, 7.309, 9.641], [-0.396, 4.951, 11.191], [-0.764, 1.117, 11.937], [-4.159, -0.702, 12.625], [-4.158, 3.122, 12.666], [-2.318, 4.965, 12.741], [-0.993, -0.581, 13.644], [-5.695, 1.202, 13.678], [-0.976, 3.062, 13.745], [-5.492, -2.532, 13.794], [-3.229, -0.696, 15.054], [-3.229, 3.115, 15.068], [-1.49, 1.208, 15.174], [-1.387, 4.982, 15.182], [-4.715, 1.21, 16.106], [-4.651, -2.55, 16.178], [-6.483, 3.142, 16.199], [-6.482, -0.718, 16.235], [-2.309, 4.971, 17.558], [-2.309, 1.209, 17.555], [-4.118, 3.079, 17.584], [-4.108, -0.661, 17.586], [-0.842, 6.857, 18.631], [-0.849, 3.09, 18.641], [-5.548, -2.553, 18.708], [-5.558, 1.204, 18.693], [-3.23, 3.091, 19.999], [-3.226, -0.675, 20.006], [-1.408, 4.974, 20.061], [-1.411, 1.208, 20.064], [-4.672, -2.549, 21.119], [-4.673, 1.203, 21.11], [-6.48, 3.09, 21.176], [-6.474, -0.674, 21.168]]}, "structure_relaxed_in_r2scan": {"lattice_angstrom": [[0.0, 7.528, 0.0], [-6.519, -3.764, 0.0], [-2.525, 1.843, 40.161]], "species": ["Ti", "Ti", "Si", "Si", "Si", "Si", "Ti", "Ti", "Ti", "Si", "Si", "Ti", "Ti", "Se", "Ti", "Se", "Se", "Cd", "Cd", "Cd", "Se", "Se", "Se", "Cd", "Cd", "Cd", "Se", "Se", "Se", "Cd", "Cd", "Cd", "Se", "Se", "Se", "Cd", "Cd", "Cd", "Se", "Se", "Se", "Cd", "Cd", "Cd", "Se", "Se", "Se", "Cd", "Cd", "Cd", "Se", "Se", "Se", "Cd", "Cd", "Cd", "Se", "Se", "Se", "Se", "Ti", "Si", "Ti", "Si", "Ti", "Ti", "Ti", "Si", "Si", "Si", "Si", "Ti", "Ti", "Ti", "Ti", "Si", "Si", "Si", "Si", "Ti", "Ti", "Ti", "Ti", "Si", "Si", "Si", "Si", "Ti", "Ti"], "cartesian_positions_angstrom": [[-6.295, -0.655, -17.689], [-6.292, 3.149, -17.693], [-1.608, 1.246, -17.62], [-1.578, 5.016, -17.583], [-4.82, -2.512, -16.606], [-4.87, 1.246, -16.602], [-3.057, -0.632, -16.507], [-3.053, 3.123, -16.519], [-0.701, 1.242, -15.251], [-5.41, -0.664, -15.186], [-5.396, 3.16, -15.209], [-0.641, 5.013, -15.128], [-4.147, 1.252, -14.091], [-2.141, -0.553, -14.045], [-3.959, 5.034, -14.108], [-2.144, 3.04, -14.062], [-6.219, 1.287, -12.543], [-5.926, 3.986, -12.233], [-4.764, -0.884, -11.849], [-2.807, 4.48, -11.548], [-0.005, 0.004, -9.464], [-4.307, -0.024, -9.309], [-2.136, 3.72, -9.154], [-6.419, -1.342, -8.407], [-2.119, 6.292, -8.408], [-4.424, 2.515, -8.437], [-6.519, -1.255, -5.757], [-2.173, 6.273, -5.757], [-4.346, 2.509, -5.757], [-4.346, 0.0, -4.877], [0.0, 0.0, -4.877], [-2.173, 3.764, -4.877], [-4.346, 0.0, -2.212], [0.0, 0.0, -2.212], [-2.173, 3.764, -2.212], [-6.519, -1.255, -1.332], [-2.173, 6.273, -1.332], [-4.346, 2.509, -1.332], [-6.519, -1.255, 1.332], [-2.173, 6.273, 1.332], [-4.346, 2.509, 1.332], [-4.346, 0.0, 2.212], [0.0, 0.0, 2.212], [-2.173, 3.764, 2.212], [-4.346, 0.0, 4.877], [0.0, 0.0, 4.877], [-2.173, 3.764, 4.877], [-6.519, -1.255, 5.757], [-2.173, 6.273, 5.757], [-4.346, 2.509, 5.757], [-6.492, -1.497, 8.383], [-2.237, 6.304, 8.387], [-4.291, 2.574, 8.494], [-4.471, 0.017, 9.027], [-1.988, 3.76, 9.179], [-0.033, 7.28, 9.674], [-0.345, 4.928, 11.153], [-0.785, 1.122, 11.916], [-4.144, -0.732, 12.6], [-4.151, 3.145, 12.635], [-2.256, 4.936, 12.752], [-0.979, -0.578, 13.657], [-5.696, 1.189, 13.671], [-0.95, 3.056, 13.755], [-5.493, -2.533, 13.781], [-3.227, -0.706, 15.064], [-3.224, 3.14, 15.066], [-1.515, 1.221, 15.19], [-1.376, 4.975, 15.196], [-4.694, 1.214, 16.094], [-4.643, -2.544, 16.174], [-6.479, 3.164, 16.181], [-6.483, -0.72, 16.238], [-2.328, 4.978, 17.57], [-2.318, 1.214, 17.568], [-4.132, 3.081, 17.592], [-4.121, -0.652, 17.592], [-0.856, 6.863, 18.621], [-0.866, 3.094, 18.637], [-5.559, -2.551, 18.7], [-5.571, 1.205, 18.684], [-3.23, 3.09, 20.015], [-3.229, -0.674, 20.017], [-1.403, 4.975, 20.066], [-1.403, 1.205, 20.068], [-4.668, -2.548, 21.114], [-4.674, 1.197, 21.106], [-6.469, 3.091, 21.157], [-6.468, -0.675, 21.158]]}}, {"contact_face": "(101)", "contact_strains_percent": [6.0, 3.6], "area_angstrom2": 65.4, "formula": "Cd27Se33Si24Ti29", "electron_barrier_eV": -0.47, "hole_barrier_eV": 1.88, "interface_energy_J_per_m2": 0.21, "rough_electron_barrier_at_the_opposite_face_eV": 0.49, "depth_of_the_deepest_atom_whose_bonding_differs_from_the_bulks_angstrom": 3.4, "k_mesh": [4, 4, 1], "largest_force_eV_per_angstrom": 0.086, "relaxation_settled": true, "thickest_mixed_layer_angstrom": 0.0, "contact_atoms": 53, "contact_atoms_over_3.6_angstrom_from_the_semiconductors": 33, "structure_from_the_learned_potential": {"lattice_angstrom": [[0.0, 7.528, 0.0], [-8.692, 0.0, 0.0], [-0.939, 1.28, 38.914]], "species": ["Si", "Si", "Ti", "Ti", "Si", "Si", "Si", "Si", "Si", "Si", "Ti", "Ti", "Ti", "Ti", "Ti", "Ti", "Se", "Se", "Se", "Se", "Cd", "Cd", "Cd", "Se", "Se", "Se", "Se", "Cd", "Cd", "Cd", "Cd", "Se", "Se", "Se", "Se", "Cd", "Cd", "Cd", "Cd", "Se", "Se", "Se", "Se", "Cd", "Cd", "Cd", "Cd", "Se", "Se", "Se", "Se", "Cd", "Cd", "Cd", "Cd", "Se", "Se", "Se", "Se", "Cd", "Cd", "Cd", "Cd", "Se", "Se", "Se", "Se", "Cd", "Cd", "Cd", "Cd", "Se", "Se", "Se", "Se", "Se", "Ti", "Ti", "Ti", "Ti", "Ti", "Ti", "Si", "Ti", "Si", "Si", "Si", "Si", "Si", "Ti", "Si", "Ti", "Si", "Ti", "Ti", "Ti", "Ti", "Si", "Si", "Ti", "Ti", "Si", "Si", "Si", "Si", "Ti", "Ti", "Si", "Si", "Ti", "Ti", "Ti", "Ti"], "cartesian_positions_angstrom": [[-1.172, 0.021, -16.681], [-1.175, 3.784, -16.678], [-7.932, 5.664, -16.649], [-7.933, 1.906, -16.647], [-5.08, 5.663, -16.332], [-5.08, 1.902, -16.33], [-6.42, 0.02, -15.548], [-6.411, 3.784, -15.556], [-1.591, 1.899, -15.174], [-1.591, 5.668, -15.174], [-3.565, 0.017, -15.096], [-3.554, 3.782, -15.065], [-8.602, 3.784, -14.277], [-8.634, 0.018, -14.261], [-6.107, 1.908, -13.861], [-6.106, 5.659, -13.862], [-3.74, 1.85, -13.094], [-3.741, 5.705, -13.09], [-8.293, 1.871, -12.51], [-8.286, 5.698, -12.506], [-1.861, 3.778, -12.046], [-6.119, 3.784, -11.628], [-5.624, 0.036, -11.586], [-2.168, 3.76, -9.445], [-4.408, -0.027, -9.265], [-8.719, 0.008, -9.471], [-6.524, 3.786, -9.092], [-6.674, 6.379, -8.36], [-8.746, 2.389, -8.427], [-2.077, 6.278, -8.449], [-4.307, 2.484, -8.414], [-6.519, 6.273, -5.757], [-8.692, 2.509, -5.757], [-2.173, 6.273, -5.757], [-4.346, 2.509, -5.757], [-4.346, 0.0, -4.877], [-6.519, 3.764, -4.877], [0.0, 0.0, -4.877], [-2.173, 3.764, -4.877], [-4.346, 0.0, -2.212], [-6.519, 3.764, -2.212], [0.0, 0.0, -2.212], [-2.173, 3.764, -2.212], [-6.519, 6.273, -1.332], [-8.692, 2.509, -1.332], [-2.173, 6.273, -1.332], [-4.346, 2.509, -1.332], [-6.519, 6.273, 1.332], [-8.692, 2.509, 1.332], [-2.173, 6.273, 1.332], [-4.346, 2.509, 1.332], [-4.346, 0.0, 2.212], [-6.519, 3.764, 2.212], [0.0, 0.0, 2.212], [-2.173, 3.764, 2.212], [-4.346, 0.0, 4.877], [-6.519, 3.764, 4.877], [0.0, 0.0, 4.877], [-2.173, 3.764, 4.877], [-6.519, 6.273, 5.757], [-8.692, 2.509, 5.757], [-2.173, 6.273, 5.757], [-4.346, 2.509, 5.757], [-6.53, 6.329, 8.41], [-8.67, 2.516, 8.46], [-2.157, 6.219, 8.396], [-4.343, 2.5, 8.563], [-4.318, 7.454, 9.267], [-8.712, 0.013, 9.285], [-2.14, 3.763, 9.31], [-6.533, 3.828, 9.303], [-6.559, 1.412, 11.734], [-6.74, 4.906, 11.83], [-0.947, 6.97, 11.833], [-3.983, 6.651, 11.901], [-1.774, 3.101, 12.014], [-3.994, 1.562, 12.195], [-0.132, 4.974, 13.126], [-8.702, 1.356, 13.137], [-6.038, 6.967, 13.448], [-6.154, 3.169, 13.606], [-2.555, 6.994, 14.249], [-4.456, 5.014, 14.464], [-2.536, 3.15, 14.51], [-4.472, 1.341, 14.564], [-8.302, 6.931, 14.837], [-8.341, 3.181, 14.926], [-1.092, 5.095, 15.548], [-1.052, 1.268, 15.562], [-6.833, 5.067, 15.943], [-4.895, 6.919, 15.92], [-6.83, 1.284, 15.952], [-4.921, 3.208, 16.017], [-3.299, 1.29, 16.941], [-3.302, 5.07, 16.947], [-0.582, 6.937, 17.366], [-0.603, 3.184, 17.381], [-7.662, 1.302, 18.354], [-7.657, 5.062, 18.349], [-5.713, 6.948, 18.382], [-5.716, 3.181, 18.423], [-2.832, 6.945, 18.725], [-2.844, 3.183, 18.734], [-4.203, 1.294, 19.492], [-4.203, 5.069, 19.491], [-1.326, 1.299, 19.796], [-1.323, 5.063, 19.798], [-8.081, 6.945, 19.828], [-8.088, 3.183, 19.832], [-6.462, 1.297, 20.812], [-6.46, 5.061, 20.807], [-3.733, 6.943, 21.296], [-3.735, 3.179, 21.296]]}, "structure_relaxed_in_r2scan": {"lattice_angstrom": [[0.0, 7.528, 0.0], [-8.692, 0.0, 0.0], [-1.018, 1.281, 38.9]], "species": ["Si", "Si", "Ti", "Ti", "Si", "Si", "Si", "Si", "Si", "Si", "Ti", "Ti", "Ti", "Ti", "Ti", "Ti", "Se", "Se", "Se", "Se", "Cd", "Cd", "Cd", "Se", "Se", "Se", "Se", "Cd", "Cd", "Cd", "Cd", "Se", "Se", "Se", "Se", "Cd", "Cd", "Cd", "Cd", "Se", "Se", "Se", "Se", "Cd", "Cd", "Cd", "Cd", "Se", "Se", "Se", "Se", "Cd", "Cd", "Cd", "Cd", "Se", "Se", "Se", "Se", "Cd", "Cd", "Cd", "Cd", "Se", "Se", "Se", "Se", "Cd", "Cd", "Cd", "Cd", "Se", "Se", "Se", "Se", "Se", "Ti", "Ti", "Ti", "Ti", "Ti", "Ti", "Si", "Ti", "Si", "Si", "Si", "Si", "Si", "Ti", "Si", "Ti", "Si", "Ti", "Ti", "Ti", "Ti", "Si", "Si", "Ti", "Ti", "Si", "Si", "Si", "Si", "Ti", "Ti", "Si", "Si", "Ti", "Ti", "Ti", "Ti"], "cartesian_positions_angstrom": [[-1.145, 0.02, -16.689], [-1.155, 3.785, -16.691], [-7.94, 5.663, -16.658], [-7.936, 1.909, -16.655], [-5.051, 5.67, -16.335], [-5.052, 1.9, -16.335], [-6.393, 0.021, -15.537], [-6.384, 3.785, -15.584], [-1.562, 1.896, -15.181], [-1.562, 5.67, -15.178], [-3.543, 0.017, -15.112], [-3.54, 3.784, -15.083], [-8.57, 3.784, -14.292], [-8.61, 0.017, -14.232], [-6.11, 1.942, -13.881], [-6.112, 5.628, -13.88], [-3.758, 1.858, -13.105], [-3.762, 5.707, -13.102], [-8.32, 1.876, -12.485], [-8.318, 5.691, -12.481], [-1.883, 3.778, -12.076], [-6.148, 3.788, -11.65], [-5.703, 0.038, -11.638], [-2.181, 3.762, -9.426], [-4.42, -0.026, -9.289], [-8.731, 0.002, -9.435], [-6.534, 3.782, -9.084], [-6.662, 6.373, -8.374], [-8.752, 2.401, -8.445], [-2.118, 6.281, -8.47], [-4.318, 2.478, -8.432], [-6.519, 6.273, -5.757], [-8.692, 2.509, -5.757], [-2.173, 6.273, -5.757], [-4.346, 2.509, -5.757], [-4.346, 0.0, -4.877], [-6.519, 3.764, -4.877], [0.0, 0.0, -4.877], [-2.173, 3.764, -4.877], [-4.346, 0.0, -2.212], [-6.519, 3.764, -2.212], [0.0, 0.0, -2.212], [-2.173, 3.764, -2.212], [-6.519, 6.273, -1.332], [-8.692, 2.509, -1.332], [-2.173, 6.273, -1.332], [-4.346, 2.509, -1.332], [-6.519, 6.273, 1.332], [-8.692, 2.509, 1.332], [-2.173, 6.273, 1.332], [-4.346, 2.509, 1.332], [-4.346, 0.0, 2.212], [-6.519, 3.764, 2.212], [0.0, 0.0, 2.212], [-2.173, 3.764, 2.212], [-4.346, 0.0, 4.877], [-6.519, 3.764, 4.877], [0.0, 0.0, 4.877], [-2.173, 3.764, 4.877], [-6.519, 6.273, 5.757], [-8.692, 2.509, 5.757], [-2.173, 6.273, 5.757], [-4.346, 2.509, 5.757], [-6.549, 6.313, 8.405], [-8.674, 2.499, 8.444], [-2.18, 6.214, 8.374], [-4.347, 2.5, 8.528], [-4.341, 7.458, 9.308], [-8.731, -0.009, 9.309], [-2.138, 3.758, 9.335], [-6.541, 3.801, 9.338], [-6.493, 1.429, 11.744], [-6.7, 4.909, 11.843], [-0.895, 6.986, 11.832], [-3.94, 6.616, 11.901], [-1.784, 3.087, 12.01], [-3.957, 1.502, 12.21], [-0.107, 4.958, 13.142], [-8.636, 1.367, 13.16], [-5.991, 6.97, 13.457], [-6.099, 3.182, 13.624], [-2.549, 7.005, 14.283], [-4.436, 5.023, 14.532], [-2.536, 3.15, 14.518], [-4.46, 1.327, 14.581], [-8.276, 6.935, 14.834], [-8.318, 3.184, 14.926], [-1.084, 5.09, 15.546], [-1.04, 1.276, 15.564], [-6.813, 5.082, 15.952], [-4.886, 6.93, 15.953], [-6.81, 1.295, 15.952], [-4.904, 3.196, 16.05], [-3.284, 1.285, 16.951], [-3.29, 5.083, 16.965], [-0.586, 6.936, 17.361], [-0.602, 3.186, 17.375], [-7.666, 1.303, 18.347], [-7.664, 5.062, 18.348], [-5.726, 6.946, 18.402], [-5.732, 3.181, 18.438], [-2.845, 6.946, 18.728], [-2.86, 3.185, 18.725], [-4.218, 1.296, 19.492], [-4.218, 5.07, 19.498], [-1.334, 1.305, 19.767], [-1.338, 5.065, 19.776], [-8.115, 6.945, 19.826], [-8.12, 3.183, 19.831], [-6.501, 1.301, 20.8], [-6.501, 5.068, 20.795], [-3.764, 6.948, 21.284], [-3.762, 3.177, 21.281]]}}], "notes_on_the_results": {"notes": ["in cells 1 and 2 the two interfaces together are rich in the semiconductor's anions, as the search could choose among a face's endings and add atoms; a real contact with fewer to draw on could have another barrier", "at electron barriers under 0.16 eV the Fermi level is inside r²SCAN's own conduction band, whose electrons may hold the barrier up", "the search could add or remove atoms at the chemical potentials given, as if from a reservoir, and the interface energy includes what that gained; had the two crystals been their only source, with pure elements left over, the same cells would give 1.32 J/m², or less if those elements reacted in turn", "the calculated gap is 0.2 to 0.4 eV narrower than the measured one"]}, "run_times": ["structure search with the learned potential PET-MAD, 2 runs (89 to 113 atoms): 587 to 607 s each on 16 vCPUs (AMD EPYC).", "r²SCAN relaxation in our DFT code, 2 runs (89 to 113 atoms): 86 to 168 s each on 16 vCPUs (AMD EPYC).", "r²SCAN single point in our DFT code (89 atoms): 214 s on 16 vCPUs (AMD EPYC).", "r²SCAN single point in our DFT code (113 atoms): 186 s on 16 vCPUs (AMD EPYC)."]}